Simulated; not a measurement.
{"formula": "La2ZnNiO6", "space_group": "R-3", "property": "refractive index and optical absorption", "method": {"name": "r²SCAN+U by independent particles, moved to HSE06's gap, without excitons, local fields, phonons or spin–orbit coupling", "program": "dft"}, "notes": ["r²SCAN+U misplaces the f levels of La, so the transitions from or to them are unreliable.", "The onsets share the error of HSE06's gap. In our tests on eight compounds of Cr, Fe, Co or Ni without moments, HSE06's gap was always wider than the measured one, by 0.5 to 2.3 eV, about as much as it lay above plain r²SCAN's.", "Coordinates of k are in the reciprocal axes of the conventional cell.", "The remaining notes are on the crystal's structure and ground state.", "In a compound of low-spin Fe, Co or Ni without moments, the gap in r²SCAN+U can be too wide as well as too narrow."], "caution": "Some of these results are doubtful; see the notes after them.", "values": {"refractive_index_at_long_wavelengths": 2.65, "electronic_permittivity": 7.03, "refractive_index_at_589_nm": 3.02, "refractive_index_at_589_nm_by_polarisation": {"across c": 3.04, "along c": 2.99}, "birefringence_at_long_wavelengths": 0.04, "birefringence_at_589_nm": 0.048, "abbe_number": null, "onset_of_direct_absorption_at_1_per_μm_eV": 2.68, "onset_above_band_gap_eV": 0.53, "onset_of_direct_absorption_at_10_per_μm_eV": 2.87, "direct_absorption_at_589_nm_per_μm": 0, "efficiency_of_an_ideal_solar_cell_0.5_μm_thick_by_direct_absorption_percent": 7.1}, "structure": {"cell": {"a": 5.503, "c": 13.16}, "sites": [["La", "6c", 0, 0, 0.2508], ["Zn", "3a", 0, 0, 0], ["Ni", "3b", 0, 0, 0.5], ["O", "18f", 0.0155, 0.4517, 0.2478]], "relaxed_in": "r²SCAN+U (U = 2.4 eV on Ni)", "starting_structure": "a calculated one from the Materials Project"}, "ground_state": {"method": "r²SCAN+U", "program": "dft", "energy_above_hull_meV_per_atom": 2, "magnetic_order": "none"}, "notes_on_the_results": {"notes": ["The shift to HSE06's gap, of 1.02 eV, is probably set by d or f levels. It would then be false for the other transitions, and this spectrum far from the real one.", "Every transition is moved up by 1.02 eV, which makes the least direct gap 2.65 eV, as in HSE06. The band gap in HSE06 is 2.15 eV, and without phonons nothing is absorbed between the two.", "The transition across r²SCAN+U's least direct gap, at the zone-boundary point k = (0, 0.5, 1), is forbidden or nearly so: its Kane energy 2|p|²/m is under 0.01 eV. The first transition at that point whose mean Kane energy is 1 eV or more lies 2.71 eV higher.", "The polarisations' onsets lie close together: their spread, from where one reaches 1 per μm to where all do, is 0.06 eV.", "Up to 10 eV, the mean ε₂, smoothed, has peaks of 17 at 3.1 eV, 4.3 at 7.4 eV and 6.5 at 9.2 eV.", "The mean index rises by 0.5225 from 656 to 486 nm, for an Abbe number of 3.9, which doesn't count, since the crystal absorbs at or near those wavelengths.", "Sunlight (AM1.5G) offers 11.6 mA/cm² above the band gap of 2.15 eV, of which a film 500 nm thick on a mirror, with no reflection at its front, absorbs 4.2 by direct transitions. With only the radiative loss of a perfect absorber with that gap, a film's efficiency would be 7.1%. With so indirect a gap a real film also absorbs with a phonon's help, as silicon does, and could be far more efficient.", "If this gap lies between the filled and the empty d levels of Ni, HSE06 may overstate it, since in pyrite it sets such levels over 1 eV farther apart than GW does (Zhang and Jiang, 2021, Front. Chem. 9, 747972). The onsets would then be too high, and the index too low."], "on_the_method": {"known_error": "In our test on pyrite, in which so large a shift was set by d levels, this method put the edge of absorption over 1 eV too high."}}, "run_times": {"this_property": ["HSE06 single point with band energies (10 atoms, 5×5×5 k-mesh, bands at 4 k-points): 24 s on 16 vCPUs (AMD EPYC).", "r²SCAN+U single point with independent-particle optics, 2 runs (10 atoms, 7×7×7 k-mesh): 29 s (1 k-point for the optics, 44 empty bands) and 6.9 min (57 empty bands) on 4 vCPUs (AMD EPYC).", "Together these used 36 vCPU-minutes."]}}